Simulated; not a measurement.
{"formula": "ZnSiAs2", "space_group": "I-42d", "property": "surface energy and band edges", "of": {"face": "(0 0 1)", "termination": "half a plane of As, with ZnSi at 1.37 Å beneath it as cut"}, "method": {"name": "r²SCAN on a slab, with HSE06 for the band edges that are marked so", "program": "dft", "known_error": "In our tests on ten faces, ionisation energies were on average 0.4 eV off in HSE06 and 0.8 in r²SCAN, and up to 1.1 and 1.7 too low (MgO), and seven faces' affinities 0.3 and 0.4 eV off on average, and up to 0.9 and 1.2; the surface energy is untested."}, "notes": ["The band edges are the crystal's own, and leave out the face's states in the gap.", "The cut leaves half of one plane on each side, and a face that ends in a whole plane can have very different values.", "The cut breaks 6.4 Si–As (2.37 Å) and 6.4 Zn–As (2.45 Å) bonds per nm², for the two new faces together.", "The slab is bare and stoichiometric. A learned potential (PET-OMat) chose its cut and starting positions, from which r²SCAN relaxed it, with its middle held. A reconstruction may have been missed.", "The remaining notes are on the crystal's structure and ground state.", "The gap in r²SCAN is typically 20 to 30% too narrow, by our tests."], "caution": "Some of these results are doubtful; see the notes after them.", "structure": {"cell": {"a": 5.606, "c": 10.926}, "sites": [["Zn", "4a", 0, 0, 0], ["Si", "4b", 0, 0, 0.5], ["As", "8d", 0.2628, 0.25, 0.125]], "relaxed_in": "r²SCAN", "starting_structure": "a calculated one from the Materials Project", "slab": {"atoms": 64, "thickness_A": 21.9, "surface_cell": {"a": 5.61, "b": 11.21, "gamma": 90.0}}}, "values": {"surface_energy_J_per_m2": 1.03, "ionisation_energy_eV": 5.4, "electron_affinity_eV": 3.97, "ionisation_energy_hse06_eV": 5.61, "electron_affinity_hse06_eV": 3.84, "gap_at_face_eV": 0.79, "empty_surface_states_below_conduction_bottom_eV": 0.63, "tensile_surface_stress_averaged_over_directions_N_per_m": 1.0, "outer_atoms_move_out_from_slab_middle_A": {"As": 0.12}}, "ground_state": {"method": "r²SCAN", "program": "dft", "energy_above_hull_meV_per_atom": 0, "magnetic_order": "none"}, "notes_on_the_results": {"notes": ["Relaxing forms new As–As bonds of 2.54 Å.", "It moves Si atoms by up to 1.0 Å, so the values are of a face that has rearranged, and may no longer end as it was cut."]}, "run_times": {"this_property": ["The learned potential PET-OMat, first guess at the structure, which DFT may not use (8 atoms): 8 s on 4 vCPUs (AMD EPYC).", "The learned potential PET-OMat, screening and relaxations of candidate slabs, 3 runs (at most 128 atoms): from 46 s (1 face) to 2.8 min (13 faces) on 16 vCPUs (Intel Xeon), summing to 4.4 min.", "r²SCAN relaxation in a fixed cell, 6 runs (cell with vacuum): from 65 s (24 atoms, 9 k-points, 3 steps) to 12 min (64 atoms, 8 k-points, 5 steps) on 16 vCPUs, summing to 31 min.", "r²SCAN single point, 9 runs: from 10 s (8 atoms, 80 k-points) to 6.5 min (8 atoms, 1,170 k-points) on 4 vCPUs, summing to 18 min.", "r²SCAN single point, 11 runs: from 28 s (40 atoms, 12 k-points, cell with vacuum) to 7.2 min (40 atoms, 90 k-points, cell with vacuum) on 16 vCPUs, summing to 25 min.", "r²SCAN single point with band energies, 3 runs (cell with vacuum): from 3.6 min (40 atoms, 9 k-points, bands at 20 k-points) to 28 min (80 atoms, 8 k-points, bands at 18 k-points) on 16 vCPUs, summing to 35 min.", "r²SCAN single point with band energies, 2 runs (8 atoms, bands at 1 k-point): 11 s (5×5×5 k-mesh) and 16 s (75 k-points) on 4 vCPUs (Intel Xeon).", "HSE06 single point with band energies (8 atoms, 5×5×5 k-mesh, bands at 3 k-points): 1.8 min on 16 vCPUs (Intel Xeon).", "HSE06 single point, 3 runs (cell with vacuum): from 4.1 min (24 atoms, 4 k-points) to 55 min (48 atoms, 3 k-points) on 16 vCPUs, summing to 1.9 h.", "Together these used 57 vCPU-hours.", "These runs were for 5 cuts of its faces together."]}}